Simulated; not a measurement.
{"material": "amorphous Sc₀.₅Y₀.₅O₁.₀₉N₀.₂₇ on GaN", "family": "amorphous insulators on GaN and silicon carbide", "design": {"channel": "GaN", "host": "Y", "guest": "Sc", "share": 0.5, "nitrogen": 0.2}, "what": "one cell of amorphous Sc₀.₅Y₀.₅O₁.₀₉N₀.₂₇", "formula": "Sc22Y22N12O48", "method": "Quenched from the melt with the learned potential PET-MAD, which also gave the vibrations, and relaxed with its cell in r²SCAN (our DFT code). The gap with vibrations is from one snapshot, so its difference from the gap at rest is noisy. A gap is at Γ. It passes over one filled level for every 20 anions, and up to as many empty ones that are spread over fewer than ten atoms. The optical permittivity is from r²SCAN in VASP.", "check_against_measurements": {"summary": "Barriers for holes were compared with 18 photoemission values from three groups, mostly of simple oxides on GaN. A change of insulator within one group's values was 0.63 eV off, against 1.03 eV for predicting no change, but among the metal oxides alone it was hardly better than predicting no change. Barriers for electrons failed the same check (1.6 eV off, no better than no change), and oxynitrides, the interface's own dipole and the other properties are unchecked.", "properties": {"barrier for holes": {"bar": "missed, with an error in a change of 0.63 eV, where 0.5 was allowed and predicting no change gives 1.03", "least_change_taken_as_resolved": "0.65 eV"}}, "failed": {"barrier for electrons": "an error in a change of 1.63 eV, against a bar of 0.50 and 1.60 for predicting no change"}}, "known_limit": "Against 12 measured cases on GaN and SiC, ten of this method's conduction edges were within about 0.8 eV, as often high as low. MgO's was about 3 eV too low, and that of an oxide of Al and Ti 1.5 eV too high. So a change in the barrier for electrons between insulators was no better than predicting none.", "caveats": ["By our own rule, a cell is partly crystallised if its cations' strongest Bragg peak is over half a perfect crystal's. Glassy ones have 0.15 to 0.4 of it, and some lie between.", "The hybrid's gaps of these glasses can miss those of real films by about 2 eV either way. Silica's is 9.9 eV against a measured 8.9 (Afanas'ev and Stesmans, 2000), and MgO's barriers on GaN are 2.3 eV for holes and 0.1 for electrons, against a measured 1.2 and 2.8 (Supardan and colleagues, 2019)."], "quench_ps": 13.8, "partly_crystallised": false, "density_g_cm3": 4.452, "optical_permittivity_zz": 4.59, "gap_ev": {"r2scan": 2.996, "hse06": 3.795, "dielectric_dependent_pbe0": 4.28, "dielectric_dependent_pbe0_with_vibrations": 4.075}, "cations": {"Sc": {"anions_around": 5.545, "median_bond_angstrom": 2.136}, "Y": {"anions_around": 6.045, "median_bond_angstrom": 2.289}}, "largest_force_left_ev_angstrom": 0.034, "structure_from_learned_potential": {"lattice_angstrom": [[11.336, 0.0, 0.0], [0.0, 11.336, 0.0], [0.0, 0.0, 11.336]], "sites_fractional": [["O", 0.0398, 0.2208, 0.7441], ["Sc", 0.8839, 0.0046, 0.8712], ["Sc", 0.2608, 0.5712, 0.6766], ["Sc", 0.021, 0.4387, 0.1643], ["O", 0.5457, 0.9645, 0.757], ["O", 0.3919, 0.4036, 0.3367], ["Y", 0.0682, 0.7107, 0.172], ["Sc", 0.3913, 0.2394, 0.2648], ["Sc", 0.6557, 0.1348, 0.8228], ["Y", 0.5025, 0.5131, 0.4584], ["O", 0.7653, 0.0766, 0.2268], ["N", 0.2203, 0.1851, 0.3135], ["Sc", 0.0433, 0.1966, 0.9282], ["Y", 0.3714, 0.1359, 0.9337], ["O", 0.6691, 0.6301, 0.065], ["O", 0.3343, 0.9162, 0.3313], ["O", 0.9354, 0.5816, 0.2787], ["O", 0.7612, 0.2821, 0.4536], ["Sc", 0.0726, 0.0748, 0.6356], ["O", 0.6072, 0.5389, 0.6264], ["Y", 0.8082, 0.7076, 0.9359], ["Sc", 0.7582, 0.1419, 0.5663], ["O", 0.433, 0.133, 0.4191], ["O", 0.1586, 0.4479, 0.307], ["N", 0.9283, 0.6432, 0.7831], ["Y", 0.9001, 0.2012, 0.3304], ["O", 0.6652, 0.8219, 0.3164], ["Y", 0.5464, 0.375, 0.7267], ["O", 0.1295, 0.9354, 0.5145], ["Sc", 0.7908, 0.5719, 0.6759], ["N", 0.9073, 0.5197, 0.0206], ["O", 0.4593, 0.7736, 0.8828], ["Y", 0.5931, 0.0051, 0.3258], ["N", 0.7627, 0.9055, 0.9641], ["Y", 0.5209, 0.4491, 0.0263], ["N", 0.0788, 0.2885, 0.0816], ["O", 0.2266, 0.809, 0.0731], ["Sc", 0.3408, 0.9138, 0.1586], ["O", 0.4182, 0.6526, 0.3627], ["Y", 0.952, 0.3381, 0.6172], ["N", 0.6768, 0.5533, 0.3291], ["Y", 0.2974, 0.7786, 0.4729], ["Y", 0.6707, 0.1847, 0.0941], ["O", 0.3793, 0.3207, 0.0694], ["Y", 0.0281, 0.7703, 0.6799], ["O", 0.0254, 0.9442, 0.7675], ["Sc", 0.7764, 0.5154, 0.1555], ["O", 0.3771, 0.437, 0.6222], ["O", 0.4675, 0.5199, 0.8576], ["Sc", 0.3771, 0.8727, 0.7434], ["O", 0.416, 0.5889, 0.1181], ["N", 0.8014, 0.4035, 0.7285], ["Y", 0.8048, 0.7087, 0.3796], ["N", 0.1631, 0.5507, 0.0807], ["O", 0.2083, 0.1794, 0.5648], ["O", 0.1703, 0.7316, 0.8344], ["O", 0.6264, 0.2107, 0.6655], ["O", 0.7836, 0.0414, 0.7276], ["O", 0.9862, 0.7776, 0.0074], ["Sc", 0.2711, 0.055, 0.4345], ["O", 0.183, 0.6813, 0.3278], ["O", 0.8603, 0.3638, 0.2335], ["O", 0.2826, 0.973, 0.8588], ["O", 0.4109, 0.2154, 0.7525], ["O", 0.2147, 0.2412, 0.8947], ["Sc", 0.1346, 0.1292, 0.1626], ["Y", 0.3124, 0.6607, 0.9644], ["Sc", 0.2956, 0.5501, 0.2539], ["Y", 0.968, 0.9419, 0.424], ["N", 0.3859, 0.7059, 0.6497], ["O", 0.6119, 0.3018, 0.895], ["Sc", 0.0497, 0.5925, 0.9099], ["Y", 0.5575, 0.6977, 0.2174], ["O", 0.2065, 0.4877, 0.8415], ["Sc", 0.5243, 0.6519, 0.7521], ["O", 0.6909, 0.7184, 0.7646], ["Sc", 0.2227, 0.3836, 0.0061], ["O", 0.1348, 0.4296, 0.5901], ["O", 0.8238, 0.1756, 0.9288], ["O", 0.8681, 0.8112, 0.5443], ["Sc", 0.8068, 0.4377, 0.3919], ["Y", 0.2418, 0.3058, 0.713], ["O", 0.995, 0.3485, 0.426], ["Sc", 0.5772, 0.8982, 0.9547], ["N", 0.9386, 0.1134, 0.5213], ["Y", 0.8876, 0.949, 0.1318], ["O", 0.6856, 0.3794, 0.0886], ["O", 0.006, 0.0507, 0.2613], ["O", 0.5311, 0.1519, 0.208], ["O", 0.5604, 0.077, 0.9662], ["Y", 0.8058, 0.3723, 0.9155], ["O", 0.506, 0.8699, 0.1208], ["O", 0.8774, 0.5512, 0.5168], ["O", 0.2906, 0.0676, 0.1], ["Sc", 0.1332, 0.8958, 0.9294], ["Y", 0.0647, 0.5563, 0.4386], ["Sc", 0.1763, 0.3144, 0.4259], ["N", 0.6502, 0.0122, 0.5111], ["N", 0.0269, 0.0337, 0.002], ["O", 0.9283, 0.8208, 0.2717], ["Y", 0.7052, 0.8854, 0.6504], ["O", 0.1529, 0.6719, 0.5702], ["O", 0.3539, 0.9492, 0.5826], ["Y", 0.4819, 0.0939, 0.6006]]}, "structure_after_r2scan": {"lattice_angstrom": [[11.183, -0.357, 0.294], [-0.357, 11.432, 0.07], [0.294, 0.07, 11.342]], "sites_fractional": [["O", 0.0422, 0.2165, 0.754], ["Sc", 0.8883, 0.0042, 0.8758], ["Sc", 0.2499, 0.574, 0.6796], ["Sc", 0.0186, 0.4506, 0.1599], ["O", 0.5563, 0.9597, 0.7598], ["O", 0.368, 0.3974, 0.3616], ["Y", 0.0721, 0.7252, 0.1755], ["Sc", 0.3956, 0.2405, 0.2647], ["Sc", 0.6653, 0.1252, 0.8235], ["Y", 0.485, 0.5276, 0.4769], ["O", 0.7461, 0.0937, 0.225], ["N", 0.2288, 0.1783, 0.3167], ["Sc", 0.0408, 0.2022, 0.9386], ["Y", 0.3725, 0.1321, 0.9235], ["O", 0.6701, 0.6174, 0.0604], ["O", 0.3605, 0.9227, 0.3323], ["O", 0.9391, 0.5965, 0.2718], ["O", 0.7296, 0.2664, 0.44], ["Sc", 0.0671, 0.081, 0.638], ["O", 0.6191, 0.5293, 0.616], ["Y", 0.8188, 0.7029, 0.9337], ["Sc", 0.7566, 0.1392, 0.5608], ["O", 0.4445, 0.1348, 0.431], ["O", 0.1435, 0.4374, 0.3088], ["N", 0.9411, 0.6459, 0.7781], ["Y", 0.8901, 0.2209, 0.3276], ["O", 0.6858, 0.8412, 0.2768], ["Y", 0.5584, 0.3634, 0.7247], ["O", 0.1208, 0.9472, 0.5153], ["Sc", 0.7992, 0.5748, 0.6772], ["N", 0.9092, 0.5163, 0.0177], ["O", 0.4637, 0.7573, 0.8597], ["Y", 0.5853, 0.0057, 0.3361], ["N", 0.7629, 0.8946, 0.9645], ["Y", 0.5256, 0.4537, 0.027], ["N", 0.0769, 0.2959, 0.0889], ["O", 0.2273, 0.8339, 0.0874], ["Sc", 0.3605, 0.9474, 0.159], ["O", 0.4187, 0.6516, 0.353], ["Y", 0.9587, 0.3328, 0.6287], ["N", 0.6733, 0.5621, 0.3273], ["Y", 0.3087, 0.7716, 0.4607], ["Y", 0.6502, 0.1794, 0.0892], ["O", 0.3753, 0.3298, 0.0928], ["Y", 0.035, 0.7826, 0.667], ["O", 0.0327, 0.9437, 0.7737], ["Sc", 0.7725, 0.5122, 0.1626], ["O", 0.3798, 0.4373, 0.6337], ["O", 0.486, 0.4987, 0.8523], ["Sc", 0.3576, 0.8396, 0.7422], ["O", 0.4195, 0.585, 0.1195], ["N", 0.8006, 0.4026, 0.7282], ["Y", 0.8086, 0.7129, 0.3751], ["N", 0.1702, 0.5605, 0.0795], ["O", 0.2142, 0.1803, 0.5668], ["O", 0.2102, 0.7257, 0.8155], ["O", 0.6321, 0.1978, 0.672], ["O", 0.7971, 0.0412, 0.7277], ["O", 0.0077, 0.767, 0.9948], ["Sc", 0.2769, 0.0544, 0.4429], ["O", 0.1869, 0.6759, 0.3232], ["O", 0.8527, 0.3811, 0.2442], ["O", 0.2954, 0.965, 0.8566], ["O", 0.4093, 0.2102, 0.7435], ["O", 0.2219, 0.2441, 0.9028], ["Sc", 0.1311, 0.138, 0.1664], ["Y", 0.3297, 0.6996, 0.9994], ["Sc", 0.2888, 0.5457, 0.2529], ["Y", 0.9641, 0.9612, 0.4231], ["N", 0.4028, 0.6855, 0.6224], ["O", 0.6071, 0.2862, 0.9004], ["Sc", 0.0617, 0.5968, 0.9089], ["Y", 0.5632, 0.6977, 0.2107], ["O", 0.1861, 0.4737, 0.8346], ["Sc", 0.5279, 0.6343, 0.7425], ["O", 0.697, 0.7079, 0.7642], ["Sc", 0.2281, 0.3909, 0.0052], ["O", 0.1419, 0.4263, 0.5798], ["O", 0.8218, 0.1755, 0.9332], ["O", 0.8732, 0.8217, 0.5449], ["Sc", 0.7834, 0.4369, 0.4136], ["Y", 0.246, 0.3061, 0.7161], ["O", 0.9515, 0.3753, 0.4448], ["Sc", 0.5766, 0.8868, 0.9365], ["N", 0.9428, 0.1344, 0.5214], ["Y", 0.8557, 0.9534, 0.1505], ["O", 0.678, 0.3713, 0.0954], ["O", 0.9843, 0.0692, 0.2592], ["O", 0.4936, 0.1096, 0.194], ["O", 0.5554, 0.0603, 0.9649], ["Y", 0.8035, 0.3704, 0.9179], ["O", 0.4777, 0.8349, 0.0896], ["O", 0.8653, 0.5787, 0.5087], ["O", 0.2699, 0.0679, 0.0836], ["Sc", 0.1333, 0.9109, 0.9428], ["Y", 0.0549, 0.5542, 0.438], ["Sc", 0.2044, 0.3221, 0.4277], ["N", 0.6557, 0.9976, 0.5131], ["N", 0.0184, 0.037, 0.0074], ["O", 0.9405, 0.8354, 0.2722], ["Y", 0.712, 0.882, 0.6558], ["O", 0.1551, 0.6724, 0.5662], ["O", 0.3467, 0.932, 0.5864], ["Y", 0.481, 0.0781, 0.6133]]}, "run_times": ["r²SCAN and HSE06 on the channel's crystal in our DFT code (4 atoms): 11 s on 16 vCPUs (Intel Xeon).", "melt, quench and vibrations of the glass with PET-MAD, 6 runs (104 atoms): 1,481 to 5,841 s each on 4 vCPUs (AMD EPYC).", "r²SCAN relaxation of the glass in our DFT code, 6 runs (104 atoms): 100 to 477 s each on 16 vCPUs (AMD EPYC).", "levels of the glass in our DFT code, once with HSE06 and twice with dielectric-dependent PBE0, 6 runs (104 atoms): 223 to 449 s each on 16 vCPUs (AMD EPYC, Intel Xeon).", "melt and quench of the insulator on the channel with PET-MAD, 10 runs (285 atoms): 625 to 1,804 s each on 16 vCPUs (AMD EPYC, Intel Xeon).", "r²SCAN relaxation of the stack in our DFT code, 10 runs (375 atoms): 443 to 846 s each on 16 vCPUs (Intel Xeon)."]}